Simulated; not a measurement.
{"formula": "GdPaTe4", "space_group": "Imm2", "property": "Bader charges", "method": {"name": "r²SCAN+rVV10, with Bader's analysis of the density", "program": "our DFT code", "known_error": "In our tests on over 100 crystals, our DFT code's and VASP's mean charges of an element differed by 0.01 e in the median, and by about 0.3 e at most, in perchlorates, where our DFT code's match a calculation with all the electrons."}, "notes": ["Sites are numbered by element in the order of the structure's list, and are given only where an element's atoms differ by 0.05 e or more.", "A Bader charge is not an oxidation state: in a salt it's usually smaller, and in an alloy it also counts how the atoms share the space.", "Our own script averages the atoms' charges, and gives any maximum of the density on a bond between two like atoms of a non-metal or metalloid to those atoms.", "Electrons between the atoms, as in an electride, count as an atom's unless the density has a maximum there.", "The values leave out spin–orbit coupling.", "The remaining notes are on the crystal's structure and ground state.", "Few compounds of Pa have been made, so a missing competing phase is likelier than usual.", "A partly filled 5f shell has several states in r²SCAN, and a calculation can end in one that is up to 0.1 eV per atom above the lowest, with another gap and another ranking of the magnetic orders. In our tests, r²SCAN's volumes for metals with moments on uranium, plutonium or americium ran from 6% too small to 15% too large.", "The ground state's moments on protactinium are the spins alone, without the orbital moments that spin–orbit coupling brings. The real moments on protactinium, and their order, may be quite different, and in many such metals they vanish.", "DFT can miss strong correlation in the 5f bands of protactinium, so the real states at the Fermi level may be quite different.", "r²SCAN+rVV10 can give a metal moments that are too large, or that the real one lacks, and can choose the wrong order."], "caution": "The crystal's structure or ground state is in some doubt; see the notes after the results.", "values": {"mean_charges_e": {"Gd": 1.66, "Pa": 1.78, "Te": -0.86}, "charges_of_unlike_sites_e": {"Te1": -1.01, "Te2": -0.98, "Te3": -0.73}, "mean_basin_volumes_Å3": {"Gd": 18.4, "Pa": 22.4, "Te": 35.4}}, "structure": {"cell": {"a": 4.173, "b": 6.144, "c": 14.228}, "sites": [["Gd", "2a", 0, 0, 0], ["Pa", "2a", 0, 0, 0.2738], ["Te", "2b", 0, 0.5, 0.3402], ["Te", "2b", 0, 0.5, 0.9328], ["Te", "4d", 0, 0.2518, 0.6397]], "relaxed_in": "r²SCAN+rVV10", "starting_structure": "a guess, made by putting other elements into another crystal's structure, and relaxing or resizing it with learned potentials"}, "ground_state": {"method": "r²SCAN+rVV10", "program": "our DFT code", "energy_above_hull_meV_per_atom": 0, "magnetic_order": "ferromagnetic", "kind_of_order_is_decided_in_this_method": false}, "notes_on_the_results": {"notes": ["The remaining notes are on the crystal's structure and ground state.", "The magnetic order is undecided, since the lowest states are too close to rank with confidence."]}, "run_times": {"this_property": ["Our DFT code, r²SCAN+rVV10 single point with Bader charges (6 atoms, 512 k-points, spin-polarised): 2.8 min on 16 vCPUs (Intel Xeon)."]}}